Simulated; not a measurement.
{"formula": "AgTi4Se8", "space_group": "R-3m", "property": "a calculation that gave no result", "of": {"calculation": "the spins' linear response", "settings": {"transition": "Curie", "functional": "r2SCAN"}}, "method": {"name": "the spins' linear response, for the crystal as relaxed in r²SCAN", "program": "dft"}, "caution": "The crystal's structure or ground state is in some doubt; see the notes after the results.", "structure": {"cell": {"a": 7.163, "c": 20.634}, "sites": [["Ag", "3a", 0, 0, 0], ["Ti", "3b", 0, 0, 0.5], ["Ti", "9d", 0.5, 0, 0.5], ["Se", "6c", 0, 0, 0.2402], ["Se", "18h", 0.1661, 0.8339, 0.5738]], "relaxed_in": "r²SCAN", "starting_structure": "a calculated one from the Alexandria database"}, "ground_state": {"method": "r²SCAN", "program": "dft", "energy_above_hull_meV_per_atom": 36, "magnetic_order": "ferromagnetic", "kind_of_order_is_decided_in_this_method": false}, "notes_on_the_results": {"notes": ["The calculation in r²SCAN gave no ordering temperature. In this calculation the moments die, so there is nothing to couple.", "The remaining notes are on the crystal's structure and ground state.", "The magnetic order is undecided, since the lowest states are too close to rank with confidence. DFT often gives a metal weak moments that the real one lacks, so this one's may not be real."]}, "run_times": {"this_calculation": ["r²SCAN single point (13 atoms, 4×4×4 k-mesh, spin-polarised, light settings): 18 s on 4 vCPUs (AMD EPYC)."]}}